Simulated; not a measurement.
{"formula": "GdF3", "space_group": "Pnma", "property": "infrared spectrum", "method": {"name": "r²SCAN, from the harmonic vibrations at Γ and the Born charges, with those charges from Berry phases, and with the electronic permittivity in HSE06", "program": "dft", "known_error": "In our tests of r²SCAN on 200 measured infrared and Raman lines of 41 crystals, half of the frequencies were within 1.6% and nine in ten within 7%, soft ones worst, but no intensity was compared with a measurement; none of those tests was on a magnet."}, "notes": ["In our tests HSE06's electronic permittivity was 5% below the measured one in MnO, and 7 to 25% below PBEsol+U's in four oxides.", "By symmetry, the optical modes are 7Ag + 5B1g + 7B2g + 5B3g, seen in Raman spectra alone; 6B1u + 4B2u + 6B3u, seen in infrared spectra alone; and 5Au, seen in neither.", "Only a few kinds of bond are examined in naming a mode's motion, so it may also stretch others.", "The lines are at their harmonic, transverse frequencies. Stability away from Γ wasn't calculated. Intensities are areas, averaged over directions and for a mole of the formula as it's written. A relative one has the largest as 100, and is null where symmetry forbids the line. Brackets give the direction of the field that is absorbed. Only the main shares of the kinetic energy are given.", "The remaining notes are on the crystal's structure and ground state.", "The gap of a halide in r²SCAN is typically 25 to 35% too narrow, by our tests.", "r²SCAN can choose the wrong magnetic order, or give one to a crystal that really has none."], "caution": "The crystal's structure or ground state is in some doubt; see the notes after the results.", "values": {"infrared_active_lines": 16, "strongest_line_cm-1": 221, "its_intensity_km_per_mol": 330, "total_intensity_km_per_mol": 1178, "highest_polar_longitudinal_frequency_cm-1": 496, "lines": [{"frequency_cm-1": 88, "symmetry": "Ag", "relative_intensity": null, "raman_active": true, "kinetic_energy": "Gd 94%"}, {"frequency_cm-1": 93, "symmetry": "B2g", "relative_intensity": null, "raman_active": true, "kinetic_energy": "Gd 96%"}, {"frequency_cm-1": 108, "symmetry": "Ag", "relative_intensity": null, "raman_active": true, "kinetic_energy": "Gd 96%"}, {"frequency_cm-1": 123, "symmetry": "B1g", "relative_intensity": null, "raman_active": true, "kinetic_energy": "F 90%"}, {"frequency_cm-1": 124, "symmetry": "B3g", "relative_intensity": null, "raman_active": true, "kinetic_energy": "Gd 76%, F 24%"}, {"frequency_cm-1": 126, "symmetry": "B3u (∥ a)", "relative_intensity": 0, "raman_active": false, "kinetic_energy": "Gd 98%"}, {"frequency_cm-1": 129, "symmetry": "Au", "relative_intensity": null, "raman_active": false, "kinetic_energy": "Gd 82%, F 18%"}, {"frequency_cm-1": 134, "symmetry": "B1u (∥ c)", "relative_intensity": 38, "raman_active": false, "kinetic_energy": "F 74%, Gd 26%"}, {"frequency_cm-1": 158, "symmetry": "Ag", "relative_intensity": null, "raman_active": true, "kinetic_energy": "F 100%"}, {"frequency_cm-1": 165, "symmetry": "B3g", "relative_intensity": null, "raman_active": true, "kinetic_energy": "F 79%, Gd 21%"}, {"frequency_cm-1": 177, "symmetry": "Au", "relative_intensity": null, "raman_active": false, "kinetic_energy": "F 84%, Gd 16%"}, {"frequency_cm-1": 184, "symmetry": "B1g", "relative_intensity": null, "raman_active": true, "kinetic_energy": "Gd 53%, F 47%"}, {"frequency_cm-1": 194, "symmetry": "B2u (∥ b)", "relative_intensity": 53, "raman_active": false, "kinetic_energy": "F 81%, Gd 19%"}, {"frequency_cm-1": 203, "symmetry": "B2g", "relative_intensity": null, "raman_active": true, "kinetic_energy": "F 96%"}, {"frequency_cm-1": 204, "symmetry": "B2g", "relative_intensity": null, "raman_active": true, "kinetic_energy": "Gd 95%"}, {"frequency_cm-1": 205, "symmetry": "Au", "relative_intensity": null, "raman_active": false, "kinetic_energy": "F 99%"}, {"frequency_cm-1": 208, "symmetry": "B1u (∥ c)", "relative_intensity": 10, "raman_active": false, "kinetic_energy": "Gd 87%"}, {"frequency_cm-1": 221, "symmetry": "B3u (∥ a)", "relative_intensity": 100, "raman_active": false, "kinetic_energy": "F 76%, Gd 24%", "motion": "stretches Gd–F"}, {"frequency_cm-1": 230, "symmetry": "B2u (∥ b)", "relative_intensity": 0, "raman_active": false, "kinetic_energy": "F 100%"}, {"frequency_cm-1": 237, "symmetry": "B3u (∥ a)", "relative_intensity": 0, "raman_active": false, "kinetic_energy": "F 98%"}, {"frequency_cm-1": 239, "symmetry": "Ag", "relative_intensity": null, "raman_active": true, "kinetic_energy": "F 95%", "motion": "stretches Gd–F"}, {"frequency_cm-1": 249, "symmetry": "B3g", "relative_intensity": null, "raman_active": true, "kinetic_energy": "F 99%"}, {"frequency_cm-1": 249, "symmetry": "B1u (∥ c)", "relative_intensity": 28, "raman_active": false, "kinetic_energy": "F 94%", "motion": "stretches Gd–F"}, {"frequency_cm-1": 262, "symmetry": "Au", "relative_intensity": null, "raman_active": false, "kinetic_energy": "F 100%", "motion": "stretches Gd–F"}, {"frequency_cm-1": 269, "symmetry": "B1g", "relative_intensity": null, "raman_active": true, "kinetic_energy": "F 75%, Gd 25%"}, {"frequency_cm-1": 284, "symmetry": "B2u (∥ b)", "relative_intensity": 27, "raman_active": false, "kinetic_energy": "F 96%"}, {"frequency_cm-1": 297, "symmetry": "B2g", "relative_intensity": null, "raman_active": true, "kinetic_energy": "F 99%", "motion": "stretches Gd–F"}, {"frequency_cm-1": 306, "symmetry": "B3u (∥ a)", "relative_intensity": 10, "raman_active": false, "kinetic_energy": "F 98%", "motion": "stretches Gd–F"}, {"frequency_cm-1": 316, "symmetry": "B1u (∥ c)", "relative_intensity": 31, "raman_active": false, "kinetic_energy": "F 96%", "motion": "stretches Gd–F"}, {"frequency_cm-1": 324, "symmetry": "Ag", "relative_intensity": null, "raman_active": true, "kinetic_energy": "F 97%", "motion": "stretches Gd–F"}, {"frequency_cm-1": 324, "symmetry": "Au", "relative_intensity": null, "raman_active": false, "kinetic_energy": "F 99%", "motion": "stretches Gd–F"}, {"frequency_cm-1": 326, "symmetry": "B3g", "relative_intensity": null, "raman_active": true, "kinetic_energy": "F 100%"}, {"frequency_cm-1": 327, "symmetry": "B1g", "relative_intensity": null, "raman_active": true, "kinetic_energy": "F 88%", "motion": "stretches Gd–F"}, {"frequency_cm-1": 331, "symmetry": "B2g", "relative_intensity": null, "raman_active": true, "kinetic_energy": "F 100%"}, {"frequency_cm-1": 342, "symmetry": "B2g", "relative_intensity": null, "raman_active": true, "kinetic_energy": "F 97%", "motion": "stretches Gd–F"}, {"frequency_cm-1": 347, "symmetry": "B2u (∥ b)", "relative_intensity": 45, "raman_active": false, "kinetic_energy": "F 96%", "motion": "stretches Gd–F"}, {"frequency_cm-1": 354, "symmetry": "Ag", "relative_intensity": null, "raman_active": true, "kinetic_energy": "F 100%", "motion": "stretches Gd–F"}, {"frequency_cm-1": 370, "symmetry": "B3u (∥ a)", "relative_intensity": 9, "raman_active": false, "kinetic_energy": "F 99%", "motion": "stretches Gd–F"}, {"frequency_cm-1": 374, "symmetry": "B1g", "relative_intensity": null, "raman_active": true, "kinetic_energy": "F 100%", "motion": "stretches Gd–F"}, {"frequency_cm-1": 386, "symmetry": "B1u (∥ c)", "relative_intensity": 0, "raman_active": false, "kinetic_energy": "F 99%", "motion": "stretches Gd–F"}, {"frequency_cm-1": 392, "symmetry": "B3g", "relative_intensity": null, "raman_active": true, "kinetic_energy": "F 98%", "motion": "stretches Gd–F"}, {"frequency_cm-1": 419, "symmetry": "B1u (∥ c)", "relative_intensity": 3, "raman_active": false, "kinetic_energy": "F 98%", "motion": "stretches Gd–F"}, {"frequency_cm-1": 420, "symmetry": "Ag", "relative_intensity": null, "raman_active": true, "kinetic_energy": "F 99%", "motion": "stretches Gd–F"}, {"frequency_cm-1": 477, "symmetry": "B3u (∥ a)", "relative_intensity": 1, "raman_active": false, "kinetic_energy": "F 100%", "motion": "stretches Gd–F"}, {"frequency_cm-1": 495, "symmetry": "B2g", "relative_intensity": null, "raman_active": true, "kinetic_energy": "F 99%", "motion": "stretches Gd–F"}]}, "structure": {"cell": {"a": 6.561, "b": 6.982, "c": 4.387}, "sites": [["Gd", "4c", 0.1314, 0.25, 0.0647], ["F", "4c", 0.4798, 0.25, 0.9199], ["F", "8d", 0.1653, 0.564, 0.8878]], "relaxed_in": "r²SCAN", "starting_structure": "a calculated one from the Open Quantum Materials Database"}, "ground_state": {"method": "r²SCAN", "program": "dft", "energy_above_hull_meV_per_atom": 0, "magnetic_order": "ferromagnetic", "kind_of_order_is_decided_in_this_method": false}, "notes_on_the_results": {"notes": ["The Born charges, as means over directions and each element's atoms, are 3.94 for Gd and −1.31 for F. A line's dipole needn't follow from the mean Born charges, since their principal values run from −1.84 to −0.72 for F.", "The remaining notes are on the crystal's structure and ground state.", "The magnetic order is undecided, since the lowest states are too close to rank with confidence.", "The gap depends on the order: in r²SCAN and on the same k-points, another state, with opposed spins and no net moment, has a gap that is 0.13 eV wider."]}, "run_times": {"this_property": ["r²SCAN finite-difference Γ-point phonons with their ground state (16 atoms, 48 k-points, spin-polarised): 2.1 min on 16 vCPUs (AMD EPYC).", "r²SCAN single point with Berry-phase polarisation (16 atoms, 96 k-points, spin-polarised): 31 s on 4 vCPUs (AMD EPYC).", "r²SCAN single point with Berry-phase polarisation, 14 runs (16 atoms, 96 k-points, spin-polarised): 16 to 22 s each on 16 vCPUs (AMD EPYC), summing to 4.4 min.", "HSE06 single point (16 atoms, 16 k-points, spin-polarised): 23 s on 16 vCPUs (AMD EPYC).", "HSE06 DFPT permittivity and Born charges with their ground state (16 atoms, 16 k-points, further k-points of its own for the field's response, spin-polarised): 4.0 min on 16 vCPUs (AMD EPYC).", "Together these used 2.9 vCPU-hours."]}}